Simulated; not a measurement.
{"formula": "Cs2HgBr4", "space_group": "Pnma", "property": "Bader charges", "method": {"name": "r²SCAN+rVV10, with Bader's analysis of the density", "program": "our DFT code", "known_error": "In our tests on over 100 crystals, our DFT code's and VASP's mean charges of an element differed by 0.01 e in the median, and by about 0.3 e at most, in perchlorates, where our DFT code's match a calculation with all the electrons."}, "notes": ["A Bader charge is not an oxidation state: in a salt it's usually smaller, and in an alloy it also counts how the atoms share the space.", "Our own script averages the atoms' charges, and gives any maximum of the density on a bond between two like atoms of a non-metal or metalloid to those atoms.", "The values leave out spin–orbit coupling.", "The remaining notes are on the crystal's structure and ground state.", "The gap of a halide in r²SCAN+rVV10 is typically 25 to 35% too narrow, by our tests."], "structure": {"cell": {"a": 10.275, "b": 7.819, "c": 13.662}, "sites": [["Cs", "4c", 0.0195, 0.25, 0.1653], ["Cs", "4c", 0.3864, 0.25, 0.9122], ["Hg", "4c", 0.2827, 0.25, 0.5775], ["Br", "4c", 0.0334, 0.25, 0.8977], ["Br", "4c", 0.1776, 0.25, 0.4005], ["Br", "8d", 0.1714, 0.52, 0.6552]], "relaxed_in": "r²SCAN+rVV10", "starting_structure": "a measured one from the Crystallography Open Database"}, "values": {"mean_charges_e": {"Cs": 0.86, "Hg": 0.65, "Br": -0.59}, "mean_basin_volumes_Å3": {"Cs": 40.1, "Hg": 25.9, "Br": 41.9}}, "ground_state": {"method": "r²SCAN+rVV10", "program": "our DFT code", "energy_above_hull_meV_per_atom": 5, "magnetic_order": "none"}, "run_times": {"this_property": ["Our DFT code, r²SCAN+rVV10 single point with Bader charges (28 atoms, 36 k-points): 24 s on 16 vCPUs (AMD EPYC)."]}}